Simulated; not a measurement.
{"formula": "Sr3SnN", "space_group": "C2/m", "property": "Mössbauer parameters", "of": {"nucleus": "119Sn"}, "method": {"name": "r²SCAN+rVV10", "program": "dft", "known_error": "In our tests its isomer shifts missed 27 measured ones by 0.12 mm/s on average, and its splittings were typically a quarter off, and too large for tin(II)."}, "notes": ["The parameters are for atoms at rest. Velocities are for the γ ray of 23.87 keV. The splitting has the sign of eQVzz, for the excited level's tabulated quadrupole moment Q of −132 mb (Stone, IAEA, INDC(NDS)-0833, 2021).", "The isomer shift is against CaSnO₃ or SnO₂, from the density at the nucleus by a straight line that is fitted to the measured shifts of 27 sites. How well it ranks similar crystals hasn't been tested.", "Spin–orbit coupling is left out, which can move the gradients at and beside Sn. In our tests it moved some heavy elements' by next to nothing, and Bi's in Bi₂Se₃ by over half."], "caution": "The crystal's structure or ground state is in some doubt; see the notes after the results.", "values": {"sites": {"Sn": {"isomer_shift_mm_per_s": 2.05, "quadrupole_splitting_mm_per_s": -2.23, "Vzz_1e21_V_per_m2": 26.7, "asymmetry": 0.22, "Vzz_axis": "towards a neighbouring Sn"}}}, "structure": {"cell": {"a": 11.989, "b": 7.824, "c": 6.568, "beta": 104.53}, "sites": [["Sr", "4i", 0.1628, 0, 0.3248], ["Sr", "8j", 0.0847, 0.2154, 0.7895], ["Sn", "4i", 0.3627, 0, 0.7989], ["N", "2a", 0, 0, 0], ["N", "2c", 0, 0, 0.5]], "relaxed_in": "r²SCAN+rVV10", "starting_structure": "a calculated one from the Open Quantum Materials Database"}, "ground_state": {"method": "r²SCAN+rVV10", "program": "dft", "energy_above_hull_meV_per_atom": 23, "magnetic_order": "none"}, "notes_on_the_results": {"notes": ["By Löwdin's projections, Sn's valence shell holds 1.38 s and 3.10 p electrons, of which the p orbital along the axis of Vzz holds 0.77 electrons, and the two across it 1.16 each on average. These counts move charge from anions to cations, so they compare only between sites with like neighbours, and to about 0.03 electron. In our tests such counts followed large changes of a gradient, but not always those of about 10%. In a few test crystals an s electron was worth about +3.6 mm/s of shift, and a p electron −0.4.", "The remaining notes are on the crystal's structure and ground state.", "Another structure of this formula, one from OQMD in space group Pm-3m, lies 12 meV per atom below the crystal.", "In r²SCAN+rVV10, a gap as narrow as this crystal's is often half the real one, or less."]}, "run_times": {"this_property": ["r²SCAN+rVV10 single point with electric field gradients (10 atoms, 144 k-points): 11 s on 16 vCPUs (Intel Xeon).", "r²SCAN+rVV10 single point (10 atoms, 144 k-points): 15 s on 16 vCPUs (Intel Xeon).", "Together these used 6.9 vCPU-minutes."]}}